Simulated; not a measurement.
{"formula": "Mg2SnSiP4", "space_group": "I-4", "property": "dielectric response", "method": {"name": "r²SCAN perturbation theory, at 0 K", "program": "dft", "known_error": "In our tests against measurements, in r²SCAN, electronic permittivities of main-group and closed-shell compounds were typically 4% too high (65 crystals), and static ones under 20 were 4% off (85, mostly measured at room temperature)."}, "notes": ["The indices and the reflectance, at normal incidence, hold well below the gap and above the vibrations, and the polarisability is by Clausius and Mossotti's relation. A single permittivity is a mean over directions, and the single index and the reflectance follow from the mean electronic permittivity. The principal indices are listed lowest first, and the birefringence is their spread.", "Tensors have x along a and y in the plane of a and b, and a Born tensor is that of the atom at its site's listed position, with a row for each direction of the field. An element's sites are numbered in the structure's order.", "The listed frequencies are harmonic, at Γ and transverse, with each degenerate set given once. Stability away from Γ wasn't calculated.", "The static permittivity is for a cell that keeps its shape, so it leaves out any part from a piezoelectric strain.", "The values leave out spin–orbit coupling.", "The remaining notes are on the crystal's structure and ground state.", "The gap in r²SCAN is typically 20 to 30% too narrow, by our tests."], "caution": "Some of these results are doubtful; see the notes after them.", "structure": {"cell": {"a": 5.8, "c": 10.888}, "sites": [["Mg", "2a", 0, 0, 0], ["Mg", "2c", 0, 0.5, 0.25], ["Sn", "2b", 0, 0, 0.5], ["Si", "2d", 0, 0.5, 0.75], ["P", "8g", 0.2287, 0.273, 0.8661]], "relaxed_in": "r²SCAN", "starting_structure": "a calculated one from the Open Quantum Materials Database"}, "values": {"static_permittivity": 10.5, "electronic_permittivity": 7.97, "ionic_permittivity": 2.53, "refractive_index": 2.82, "principal_refractive_indices": [2.793, 2.793, 2.882], "birefringence": 0.089, "reflectance_below_the_gap": 0.227, "electronic_polarisability_Å3_per_formula_unit": 30.6, "static_permittivity_tensor": [[10.3, 0, 0], [0, 10.3, 0], [0, 0, 10.9]], "electronic_permittivity_tensor": [[7.8, 0, 0], [0, 7.8, 0], [0, 0, 8.31]], "born_charges_e": [{"site": "Mg1", "mean": 1.91, "tensor": [[2.01, -0.22, 0], [0.22, 2.01, 0], [0, 0, 1.72]]}, {"site": "Mg2", "mean": 1.95, "tensor": [[2.15, 0.29, 0], [-0.29, 2.15, 0], [0, 0, 1.57]]}, {"site": "Sn", "mean": 2.6, "tensor": [[2.47, 0.39, 0], [-0.39, 2.47, 0], [0, 0, 2.85]]}, {"site": "Si", "mean": 2.35, "tensor": [[2.25, -0.83, 0], [0.83, 2.25, 0], [0, 0, 2.54]]}, {"site": "P", "mean": -2.2, "tensor": [[-2.3, 0.25, -0.19], [0.07, -2.14, 0.24], [-0.04, 0.32, -2.17]]}], "infrared_active_frequencies_cm-1": [110, 124, 161, 173, 281, 295, 327, 337, 352, 378, 450, 461], "permittivity_that_each_adds": [0.05, 0.11, 0.03, 0.01, 0.3, 0.17, 0.14, 0.32, 0.65, 0.01, 0.24, 0.5], "other_optical_frequencies_cm-1": [274, 303, 358], "highest_polar_longitudinal_frequency_cm-1": 488}, "ground_state": {"method": "r²SCAN", "program": "dft", "energy_above_hull_meV_per_atom": 4, "magnetic_order": "none"}, "notes_on_the_results": {"notes": ["The k-mesh may be coarse for the vibrations. It wasn't refined further, since a small error in their forces would change the static permittivity by under 4%.", "Of the 2.53 that the ions add to the mean permittivity, 0.65 comes from the vibration at 352 cm⁻¹ (kinetic energy 62% P and 33% Mg), 0.50 from that at 461 cm⁻¹ (57% Si and 42% P) and 0.32 from that at 337 cm⁻¹ (60% P and 36% Mg). The lowest vibration that adds 0.1 or more is at 124 cm⁻¹ (41% Sn, 33% Mg and 26% P), and adds 0.11. The polar vibrations' mean frequency, weighted by what each adds and taken over inverse squares, is 302 cm⁻¹. That leaves out those under 124 cm⁻¹, which together add only 0.05.", "The lowest optical vibration's kinetic energy is 41% P, 27% Mg and 26% Sn, and the highest one's 57% Si and 42% P."]}, "run_times": {"this_property": ["r²SCAN DFPT Γ-point phonons, permittivity and Born charges with their ground state (8 atoms, 75 k-points, 75-point k-mesh for the density and further k-points of its own for the field's response): 23 s on 16 vCPUs (AMD EPYC)."]}}